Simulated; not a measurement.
{"formula": "Ir2TiAl", "space_group": "I4/mmm", "property": "plasma frequency and Fermi velocity", "method": {"name": "r²SCAN", "program": "The DFT code and BoltzTraP2 26.3.1", "known_error": "In our tests on 28 metals, its plasma frequencies missed the measured ones by 13% in the median and were mostly too high, most of all in the magnets Fe and FeSn, at 1.7 and 2.6 times the measured."}, "notes": ["BoltzTraP2 interpolated the bands from 330 irreducible k-points. The sums over the Fermi surface are at 300 K, without spin–orbit coupling. The plasma frequency is Drude's, unscreened. All electrons are taken to have one mean free path λ, which isn't calculated. Correlations that make electrons heavier are left out."], "caution": "Some of these results are doubtful; see the notes after them.", "values": {"plasma_frequency_eV": 4.87, "rms_fermi_velocity_1e5_m_per_s": 7.61, "resistivity_times_mean_free_path_1e-16_ohm_m2": 15.9, "lowest_plasma_frequency_eV": 1.3, "highest_plasma_frequency_eV": 8.22, "resistivity_times_mean_free_path_along_best_axis_1e-16_ohm_m2": 5.58, "resistivity_times_mean_free_path_along_worst_axis_1e-16_ohm_m2": 220}, "structure": {"cell": {"a": 4.109, "c": 6.745}, "sites": [["Ir", "4d", 0, 0.5, 0.25], ["Ti", "2a", 0, 0, 0], ["Al", "2b", 0, 0, 0.5]], "relaxed_in": "r²SCAN", "starting_structure": "a calculated one from the Open Quantum Materials Database"}, "ground_state": {"method": "r²SCAN", "program": "dft", "energy_above_hull_meV_per_atom": 0, "magnetic_order": "none"}, "notes_on_the_results": {"notes": ["The plasma frequency is 1.30 eV in the ab plane and 8.22 along c, with a root mean square of 4.87. On their own k-mesh, these sums have 0.22 states per eV and atom at the Fermi level.", "The resistivity times λ is 220 × 10⁻¹⁶ Ω m² in the ab plane and 5.58 along c, with a harmonic mean of 15.9.", "Its free electrons move almost only along one direction. Such a metal often opens a gap by a Peierls distortion, which needs a larger cell or less symmetry than the relaxation allows."]}, "run_times": {"this_property": ["r²SCAN single point with band energies, 3 runs (4 atoms, 800 k-points): from 8 s (bands at 126 k-points) to 11 s (bands at 330 k-points) on 4 vCPUs (AMD EPYC), summing to 29 s.", "BoltzTraP2, band interpolation and Boltzmann transport, 2 runs (4 atoms, 4 bands): 8 s (126 irreducible k-points) and 8 s (330 irreducible k-points) on 4 vCPUs (AMD EPYC).", "Together these used 3.0 vCPU-minutes."]}}